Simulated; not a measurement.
{"formula": "K2Zn(H2P2O7)2·2H2O", "space_group": "P-1", "property": "point defect", "of": {"defect": "interstitial H"}, "method": {"name": "r²SCAN supercell at one k-point, searched from several starting structures in PBEsol, corrected for its size, and set against HSE06's band edges", "program": "VASP 6.6.1, with our DFT code for the band edges and the permittivity, and pydefect 0.10.1 for the correction", "known_error": "Hydrogen's levels were 0.07 eV from measured ones on average in eight semiconductors, though in wide gaps it came out deep where a shallow state is also seen; formation energies were 0.5 eV off for Schottky and Frenkel pairs, nearly all in halides, and a like calculation of neutral oxygen vacancies was 0.8 eV off."}, "notes": ["Only its likeliest places were calculated, so a lower one may have been missed. Only the nearest neighbours are listed, so longer bonds may be left out. HSE06 often makes so wide a gap too narrow, by a few tenths of an eV or, in the widest, by over 2 eV, so levels may lie further from one edge or both than is given, and one just inside the true gap may be missed. The edges' error also passes into the formation energies of charged states, and of those with a shallow or localised carrier.", "The remaining notes are on the crystal's structure and ground state.", "The gap in r²SCAN is typically 20 to 30% too narrow, by our tests."], "structure": {"cell": {"a": 6.835, "b": 7.364, "c": 7.549, "alpha": 80.39, "beta": 72.46, "gamma": 82.96}, "sites": [["K", "2i", 0.3898, 0.7611, 0.2008], ["Zn", "1a", 0, 0, 0], ["H", "2i", 0.113, 0.3133, 0.7837], ["H", "2i", 0.1278, 0.1747, 0.642], ["H", "2i", 0.2508, 0.4529, 0.0315], ["H", "2i", 0.4477, 0.2259, 0.4266], ["P", "2i", 0.179, 0.2232, 0.2539], ["P", "2i", 0.2502, 0.6873, 0.7409], ["O", "2i", 0.0487, 0.2084, 0.7657], ["O", "2i", 0.0626, 0.7345, 0.6484], ["O", "2i", 0.2079, 0.1046, 0.1027], ["O", "2i", 0.2432, 0.8242, 0.8697], ["O", "2i", 0.2417, 0.488, 0.8317], ["O", "2i", 0.2661, 0.1433, 0.413], ["O", "2i", 0.2671, 0.4153, 0.1639], ["O", "2i", 0.4343, 0.7099, 0.5591]], "relaxed_in": "r²SCAN", "starting_structure": "a measured one from the Crystallography Open Database"}, "values": {"host_band_gap_eV": 7.13, "stable_charges": [1, -1], "transition_levels": [{"charges": "+1/-1", "above_valence_band_eV": 4.07, "below_conduction_band_eV": 3.07}], "formation_energy_with_fermi_level_at_valence_band_top_eV": {"+1": -2.22, "-1": 5.91}, "formation_energy_with_fermi_level_in_mid_gap_eV": 1.34, "growth_for_these_energies": {"favours_the_defect": "most", "chemical_potentials_from_elements_at_0_K_eV": {"H": -0.71}, "in_equilibrium_with": ["H₂ gas at 1000 K and 1 bar"]}, "opposite_growth": {"chemical_potentials_from_elements_at_0_K_eV": {"H": -1.1}, "in_equilibrium_with": ["O₂ gas at 1000 K and 1 bar", "solid K(H₃PO₄)(H₂PO₄) from the Materials Project", "solid KZn₂(HPO₄)(PO₄) from the Materials Project", "solid KZnP₃O₉ from OQMD", "solid KH₂PO₄ from the Materials Project"], "adds_to_formation_energy_eV": 0.39}}, "ground_state": {"method": "r²SCAN", "program": "our DFT code", "energy_above_hull_meV_per_atom": 0, "magnetic_order": "none"}, "notes_on_the_results": {"notes": ["Charges from +1 to −1 were calculated, in a supercell of 93 atoms whose images lie 9.6 Å apart. There, at one mean-value k-point, away from Γ, VASP relaxed about 19 defect structures with PBEsol, and then, with r²SCAN, the best at each charge that the defect held. A relaxation stops, often at its first step in the second functional, once it is predicted to gain under 4 meV more in the first or 8 meV in the second, and that gain is counted. One that runs out of steps may have up to 50 meV left. The size correction (after Kumagai and Oba) uses a static permittivity of 5.1 to 6.6 by axis.", "Aligned by the mean electrostatic potential, HSE06's valence-band top lies 0.93 eV below r²SCAN's, and its conduction-band bottom 0.36 eV above r²SCAN's, whose gap is 5.84 eV with the supercell's settings. Unless it is said below, a deep level stays put while those edges move, so its depth changes by that edge's shift.", "The level (+1/−1) takes more than one electron at once (negative U), and there the charge 0 lies 1.23 eV higher.", "At a charge of +1, it has 1 O at 0.98 Å. At a charge of −1, it has 1 H at 0.76 Å, and one H atom has moved 2.0 Å towards it.", "Where this defect's charge is −1, an atom has left its site, or a carrier lies some way off, so the defect has no clear centre. The size correction's point charge is then put at whichever of several places, among the defect's parts, makes the correction largest. One point charge describes so extended a defect only roughly, so that energy and its levels are less sure.", "With the Fermi level at the valence-band top, the formation energy is 3.07 eV at a charge of 0. By these runs that charge is never stable.", "H₂ and O₂ are taken as no richer than at 1000 K and 1 bar, and all else is at 0 K. Steam and hydrogen's other gaseous compounds are counted only as solids at 0 K, so in a crystal that hydrogen reduces easily the true formation energy is higher. With the Fermi level less than 2.22 eV above the valence-band top, or less than 1.22 eV below the conduction-band bottom, its energy is below zero, so it would form until it had pushed the Fermi level back.", "At −1 the search also started from H₂, which this H may form by taking one of the host's protons. Where that left a charge with several likely forms, r²SCAN relaxed each, and chose among them. A lower form that none of the starts leads to isn't ruled out."]}, "run_times": {"this_property": ["Our DFT code, r²SCAN single point (31 atoms, 36 k-points): 9 s on 16 vCPUs (AMD EPYC).", "Our DFT code, HSE06 single point with band energies (31 atoms, 3×3×3 k-mesh, bands at 1 k-point): 2.9 min on 16 vCPUs (AMD EPYC).", "Our DFT code, r²SCAN single point with band energies (31 atoms, 60 k-points, bands at 4 k-points): 11 s on 16 vCPUs (AMD EPYC).", "Our DFT code, r²SCAN DFPT Γ-point phonons, permittivity and Born charges with their ground state (31 atoms, 36 k-points, further k-points of its own for the field's response): 97 s on 16 vCPUs (AMD EPYC).", "pydefect, finite-size charge corrections, 20 runs: 2 to 4 s each on 4 vCPUs (AMD EPYC), summing to 55 s.", "Its runs, timed or not, include those on the perfect crystal, and any on an element, but not those behind its hull of competing phases."]}}